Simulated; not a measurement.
{"formula": "Zn2In2Sn", "space_group": "P2/m", "property": "electric field gradients and quadrupole couplings", "method": {"name": "r²SCAN", "program": "dft", "known_error": "In our tests on 74 crystals, 83 quadrupole couplings of various elements lay typically 10% from the measured ones, and within 25% four times in five, though small ones can be far off."}, "notes": ["The gradients are for atoms at rest. Vzz is the tensor's principal value of largest size. A coupling is the size of eQVzz/h, for the isotope's tabulated quadrupole moment Q (Stone, IAEA, INDC(NDS)-0833, 2021).", "Spin–orbit coupling is left out, which can move the gradients at and beside In and Sn. In our tests it moved some heavy elements' by next to nothing, and Bi's in Bi₂Se₃ by over half.", "The remaining notes are on the crystal's structure and ground state.", "r²SCAN puts grey tin, the reference for Sn, about 0.1 eV per atom too far below white tin, the metal (against the real difference in Mehl et al., arXiv:2010.07168). So a metal's formation energy can be about 0.1 eV too high for each Sn atom, as our fit to measured intermetallics also finds, with a wide scatter. That changes its energy above the hull only where elemental Sn is a competing phase."], "caution": "Some of these results are doubtful; see the notes after them.", "structure": {"cell": {"a": 4.232, "b": 3.987, "c": 6.944, "beta": 106.4}, "sites": [["Zn", "2m", 0.2055, 0, 0.4043], ["In", "2n", 0.3705, 0.5, 0.7478], ["Sn", "1a", 0, 0, 0]], "relaxed_in": "r²SCAN", "starting_structure": "a calculated one from the Alexandria database"}, "values": {"sites": {"Zn": {"Vzz_1e21_V_per_m2": 4.28, "asymmetry": 0.31, "isotope": "67Zn", "quadrupole_coupling_size_MHz": 12.6, "highest_NQR_line_MHz": 3.72}, "In": {"Vzz_1e21_V_per_m2": -1.05, "asymmetry": 0.25, "Vzz_axis": "at 60° to its shortest bond (to Zn)", "isotope": "115In", "quadrupole_coupling_size_MHz": 19.6, "highest_NQR_line_MHz": 3.25}, "Sn": {"Vzz_1e21_V_per_m2": -15.5, "asymmetry": 0.38}}}, "ground_state": {"method": "r²SCAN", "program": "dft", "energy_above_hull_meV_per_atom": 126, "magnetic_order": "none"}, "notes_on_the_results": {"notes": ["At In, a coarser mesh of k-points changes the gradient by 13%.", "By Löwdin's projections, In's p orbital along the axis of Vzz holds 0.71 electrons, and the two across it 0.70 each on average. These counts move charge from anions to cations, so they compare only between sites with like neighbours, and to about 0.03 electron. In our tests an imbalance of under 0.2 electron followed the gradient poorly.", "At Zn and Sn, a coarser mesh of k-points may change the gradient by up to a quarter, or by 0.04 × 10²¹ V/m² where it is small.", "The remaining notes are on the crystal's structure and ground state.", "The crystal's relaxation moved far from the starting structure."]}, "run_times": {"this_property": ["r²SCAN single point with electric field gradients, 2 runs (5 atoms): 24 s (1,650 k-points) and 38 s (3,420 k-points) on 16 vCPUs (Intel Xeon).", "r²SCAN single point (5 atoms, 780 k-points): 61 s on 4 vCPUs (Intel Xeon).", "Together these used 21 vCPU-minutes."]}}